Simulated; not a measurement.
{"formula": "Cu3PSe4", "space_group": "Pmn2_1", "property": "point defect", "of": {"defect": "interstitial H"}, "method": {"name": "r²SCAN supercell at one k-point, searched from several starting structures in PBEsol, corrected for its size, and set against HSE06's band edges", "program": "VASP 6.6.1, with our DFT code for the band edges and the permittivity, and pydefect 0.10.1 for the correction", "known_error": "Hydrogen's levels were 0.07 eV from measured ones on average in eight semiconductors; formation energies were 0.5 eV off for Schottky and Frenkel pairs, nearly all in halides, and a like calculation of neutral oxygen vacancies was 0.8 eV off."}, "notes": ["H₂ is taken as no richer than at 1000 K and 1 bar, and all else is at 0 K.", "Only its likeliest places were calculated, so a lower one may have been missed. Only the nearest neighbours are listed, so longer bonds may be left out.", "The remaining notes are on the crystal's structure and ground state.", "r²SCAN puts Cu's and Ag's filled d levels too high, so such a compound's gap is typically 0.6 to 1.1 eV too narrow, and can close."], "caution": "Some of these results are doubtful; see the notes after them.", "values": {"host_band_gap_eV": 1.06, "stable_charges": [1, -1], "transition_levels": [{"charges": "+1/-1", "above_valence_band_eV": 0.38, "below_conduction_band_eV": 0.69}], "formation_energy_with_fermi_level_at_valence_band_top_eV": {"+1": 1.39, "0": 1.97, "-1": 2.14}, "formation_energy_with_fermi_level_in_mid_gap_eV": 1.61, "growth_for_these_energies": {"favours_the_defect": "most", "chemical_potentials_from_elements_at_0_K_eV": {"H": -0.71}, "in_equilibrium_with": ["H₂ gas at 1000 K and 1 bar"]}, "capture_of_a_carrier": {"charge_before": 0, "captures": "hole", "zero_phonon_line_eV": 0.58, "relaxation_energy_eV": 0.08, "mean_phonon_energy_meV": 25, "huang_rhys_factor": 3.2, "classical_barrier_to_nonradiative_capture_eV": 0.77, "emission_peak_if_radiative_eV": 0.5, "emission_width_at_300_K_eV": 0.16}}, "structure": {"cell": {"a": 7.675, "b": 6.668, "c": 6.377}, "sites": [["Cu", "2a", 0, 0.1539, 0], ["Cu", "4b", 0.2465, 0.3242, 0.4897], ["P", "2a", 0, 0.8275, 0.4989], ["Se", "2a", 0, 0.1453, 0.623], ["Se", "2a", 0, 0.8214, 0.1423], ["Se", "4b", 0.2427, 0.6639, 0.6168]], "relaxed_in": "r²SCAN", "starting_structure": "a measured one from the Crystallography Open Database"}, "ground_state": {"method": "r²SCAN", "program": "our DFT code", "energy_above_hull_meV_per_atom": 0, "magnetic_order": "none"}, "notes_on_the_results": {"notes": ["Charges from +1 to −1 were calculated, in a supercell of 64 atoms whose images lie 12.0 Å apart. There, at one mean-value k-point, away from Γ, VASP relaxed twelve defect structures with PBEsol, and then, with r²SCAN, the best at each charge that the defect held. A relaxation stops, often at its first step in the second functional, once it is predicted to gain under 4 meV more in the first or 8 meV in the second, and that gain is counted. One that runs out of steps may have up to 50 meV left. The size correction (after Kumagai and Oba) uses a static permittivity of 12.3 to 13.1 by axis, from our DFT code's perturbation theory with r²SCAN. That functional gives this crystal a direct gap of only 0.34 eV, so the permittivity is a rough one, from a coarse k-mesh that avoids the points of high symmetry.", "Aligned by the mean electrostatic potential, HSE06's valence-band top lies 0.53 eV below r²SCAN's, and its conduction-band bottom 0.20 eV above r²SCAN's, whose gap is 0.34 eV with the supercell's settings. Unless it is said below, a deep level stays put while those edges move, so its depth changes by that edge's shift.", "The level (+1/−1) takes more than one electron at once (negative U), and there the charge 0 lies 0.20 eV higher.", "At a charge of +1, it has 2 Cu at 1.61 Å. At a charge of −1, it has 1 P at 1.43 Å.", "At a charge of 0 the defect can capture a hole from the valence-band top, which frees 0.58 eV. The atoms then move, by 2.6 amu^½ Å in mass-weighted distance, and give 0.08 eV to phonons, so the emission peaks at 0.50 eV. By the forces that set off that motion, the phonons' mean energy is 25 meV, and so the Huang–Rhys factor is 3.2. That makes the band 0.11 eV wide at half its height in the cold, and 0.16 eV at 300 K. The two states' parabolas cross 0.77 eV up, which is the classical barrier to capture without light. Any error in HSE06's gap passes into these energies. This capture is at the level (+1/0), 0.58 eV above the valence-band top and 0.48 eV below the conduction-band bottom. That isn't among the levels above, since the state at a charge of 0 misses being stable by 0.20 eV where it comes nearest. In that state, with one unpaired electron and 44% of the atoms' spin on two Cu and one H, it has 2 Cu at 1.63 Å. Stiff modes rule the phonons' mean energy, so the Huang–Rhys factor is a lower bound. In our tests in GaN, this method's emission peaks were 0.15 to 0.9 eV too low."]}, "run_times": {"this_property": ["Our DFT code, r²SCAN single point (16 atoms, 36 k-points): 10 s on 4 vCPUs (AMD EPYC).", "Our DFT code, HSE06 single point with band energies (16 atoms, 54 k-points, bands at 3 k-points): 4.8 min on 16 vCPUs (AMD EPYC).", "Our DFT code, r²SCAN single point with band energies (16 atoms, 64 k-points, bands at 4 k-points): 28 s on 4 vCPUs (AMD EPYC).", "Our DFT code, r²SCAN DFPT permittivity and Born charges with their ground state (16 atoms, 36 k-points): 5.7 min on 16 vCPUs (AMD EPYC).", "Our DFT code, r²SCAN DFPT Γ-point phonons with their ground state (16 atoms, 36 k-points): 51 min on 16 vCPUs (AMD EPYC).", "pydefect, finite-size charge corrections, 14 runs: 2 to 3 s each on 4 vCPUs (AMD EPYC), summing to 29 s.", "Its runs, timed or not, include those on the perfect crystal, and any on an element, but not those behind its hull of competing phases."]}}